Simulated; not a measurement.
{"formula": "GaAl2P3", "space_group": "Cc", "property": "band gap", "method": {"name": "HSE06, without phonons or spin–orbit coupling, but for the values that name the coupling", "program": "dft", "known_error": "In our tests on 150 semiconductors to which it gave 1 to 4 eV, HSE06 missed the measured gap by 0.3 eV on average, and was up to about 1 eV too narrow in ionic ones."}, "notes": ["HSE06's band edges were sought on its k-mesh, at points where the ground state's bands lie at or near their edges, and where its own levels pointed to a narrower gap. So a place that symmetry doesn't fix is usually taken from those bands, and is only rough.", "Coordinates of k are in the reciprocal axes of the conventional cell."], "structure": {"cell": {"a": 6.702, "b": 11.606, "c": 6.701, "beta": 109.48}, "sites": [["Ga", "4a", 0, 0.0831, 0], ["Al", "4a", 0.0002, 0.2498, 0.5001], ["Al", "4a", 0.4997, 0.0833, 0.5], ["P", "4a", 0.3749, 0.4168, 0.1252], ["P", "4a", 0.3752, 0.2502, 0.6251], ["P", "4a", 0.3749, 0.0834, 0.125]], "relaxed_in": "r²SCAN", "starting_structure": "a calculated one from the Alexandria database"}, "values": {"band_gap_eV": 2.29, "gap_type": "indirect", "valence_top_at": "Γ", "conduction_bottom_at": "zone-boundary point k = (0, 1, 0)", "least_direct_gap_eV": 2.63, "least_direct_gap_at": "near k = (0, 0.93, 0)", "band_gap_with_spin_orbit_eV": 2.27}, "ground_state": {"method": "r²SCAN", "program": "dft", "energy_above_hull_meV_per_atom": 3, "band_gap_eV": 1.92, "magnetic_order": "none"}, "notes_on_the_results": {"notes": ["The gap with spin–orbit coupling is HSE06's, less the 0.02 eV that the coupling takes from the gap in r²SCAN on this structure."]}, "run_times": {"this_property": ["HSE06 single point with band energies (12 atoms, 36 k-points, bands at 2 k-points): 57 s on 16 vCPUs (Intel Xeon).", "r²SCAN+SOC single point with band energies (12 atoms, 36 k-points, with a search for the band edges): 2.7 min on 16 vCPUs (AMD EPYC).", "Together these used 58 vCPU-minutes.", "Of these, the runs added for a study of the band edges with spin–orbit coupling used 43 vCPU-minutes."]}}